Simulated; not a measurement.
{"formula": "Sc5Ga6Al", "space_group": "Immm", "property": "plasma frequency and Fermi velocity", "method": {"name": "r²SCAN", "program": "The DFT code and BoltzTraP2 26.3.1", "known_error": "In our tests on 28 metals, its plasma frequencies missed the measured ones by 13% in the median and were mostly too high, most of all in the magnets Fe and FeSn, at 1.7 and 2.6 times the measured."}, "notes": ["BoltzTraP2 interpolated the bands from 1464 irreducible k-points. The sums over the Fermi surface are at 300 K, without spin–orbit coupling. The plasma frequency is Drude's, unscreened. All electrons are taken to have one mean free path λ, which isn't calculated. Correlations that make electrons heavier are left out.", "These are the figures of the magnetic order that is given, and can change much with that order."], "caution": "The crystal's structure or ground state is in some doubt; see the notes after the results.", "structure": {"cell": {"a": 4.221, "b": 8.076, "c": 12.809}, "sites": [["Sc", "2a", 0, 0, 0], ["Sc", "4i", 0, 0, 0.3507], ["Sc", "4j", 0.5, 0, 0.169], ["Ga", "4h", 0, 0.2561, 0.5], ["Ga", "8l", 0, 0.2464, 0.171], ["Al", "2d", 0.5, 0, 0.5]], "relaxed_in": "r²SCAN", "starting_structure": "a calculated one from the Alexandria database"}, "values": {"plasma_frequency_eV": 3.08, "rms_fermi_velocity_1e5_m_per_s": 3.77, "resistivity_times_mean_free_path_1e-16_ohm_m2": 21.1, "lowest_plasma_frequency_eV": 2.31, "highest_plasma_frequency_eV": 3.6, "resistivity_times_mean_free_path_along_best_axis_1e-16_ohm_m2": 15.3, "resistivity_times_mean_free_path_along_worst_axis_1e-16_ohm_m2": 39.1}, "ground_state": {"method": "r²SCAN", "program": "dft", "energy_above_hull_meV_per_atom": 105, "magnetic_order": "antiferromagnetic", "kind_of_order_is_decided_in_this_method": false}, "notes_on_the_results": {"notes": ["The plasma frequency is 3.60 eV along a, 3.19 along b and 2.31 along c, with a root mean square of 3.08. On their own k-mesh, these sums have 0.47 states per eV and atom at the Fermi level.", "The resistivity times λ is 15.3 × 10⁻¹⁶ Ω m² along a, 19.6 along b and 39.1 along c, with a harmonic mean of 21.1.", "The remaining notes are on the crystal's structure and ground state.", "The magnetic order is undecided, since the lowest states are too close to rank with confidence. DFT often gives a metal weak moments that the real one lacks, so this one's may not be real."]}, "run_times": {"this_property": ["r²SCAN single point with band energies, 11 runs (24 atoms, 192 k-points, spin-polarised): from 38 s (bands at 40 k-points) to 3.1 min (bands at 320 k-points) on 16 vCPUs, summing to 24 min.", "BoltzTraP2, band interpolation and Boltzmann transport, 5 runs (24 atoms): from 7 s (24 bands, 40 irreducible k-points) to 30 s (28 bands, 1,464 irreducible k-points) on 4 vCPUs (AMD EPYC), summing to 63 s.", "Together these used 6.4 vCPU-hours."]}}